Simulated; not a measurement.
{"formula": "BaS3", "space_group": "P-42_1m", "property": "point defect", "of": {"defect": "Ba vacancy"}, "method": {"name": "r²SCAN+rVV10 supercell at one k-point, searched from several starting structures in PBEsol, corrected for its size, and set against HSE06's band edges", "program": "VASP 6.6.1, with our DFT code for the band edges and the permittivity, and pydefect 0.10.1 for the correction", "known_error": "This sort of defect wasn't checked systematically, but donors' levels deeper than 0.1 eV were 0.4 eV from measured ones on average, and anion vacancies' 0.6 eV; formation energies were 0.5 eV off for Schottky and Frenkel pairs, nearly all in halides, and a like calculation of neutral oxygen vacancies was 0.8 eV off."}, "notes": ["Charges from +2 to −2 were calculated, in a supercell of 48 atoms whose images lie 9.7 Å apart. There, at one mean-value k-point, away from Γ, VASP relaxed twelve defect structures with PBEsol, and then, with r²SCAN+rVV10, the best at each charge that the defect held. A relaxation stops, often at its first step in the second functional, once it is predicted to gain under 4 meV more in the first or 8 meV in the second, and that gain is counted. One that runs out of steps may have up to 50 meV left. The size correction (after Kumagai and Oba) uses a static permittivity of 10.1 to 11.8 by axis.", "Two or more of the vacancy's holes can bond the anions around it in many ways, and the search began from few of those. In our tests on cations' vacancies a wider one lowered some states by over 1 eV, and changed the stable charges of 25 of 38, mostly by adding a positive one low in the gap. So at the charges that hold that many holes the energy may be too high, and a stable charge or a level may be missing or wrong.", "The remaining notes are on the crystal's structure and ground state.", "The gap in r²SCAN+rVV10 is typically 20 to 30% too narrow, by our tests."], "caution": "Some of these results are doubtful; see the notes after them.", "values": {"host_band_gap_eV": 2.47, "stable_charges": [0, -1, -2], "further_charges_may_be_stable": true, "transition_levels": [{"charges": "0/-1", "above_valence_band_eV": null, "below_conduction_band_eV": null}, {"charges": "-1/-2", "above_valence_band_eV": null, "below_conduction_band_eV": null}], "formation_energy_with_fermi_level_at_valence_band_top_eV": {"0": 2.09, "-1": null, "-2": 3.18}, "formation_energy_with_fermi_level_in_mid_gap_eV": 0.71, "growth_for_these_energies": {"favours_the_defect": "most", "chemical_potentials_from_elements_at_0_K_eV": {"Ba": -5.29}, "in_equilibrium_with": ["elemental S"]}, "opposite_growth": {"chemical_potentials_from_elements_at_0_K_eV": {"Ba": -4.7}, "in_equilibrium_with": ["solid BaS from the Materials Project"], "adds_to_formation_energy_eV": 0.58}, "unpaired_electrons": {"0": 2, "-1": 1, "-2": 0}}, "structure": {"cell": {"a": 6.874, "c": 4.16}, "sites": [["Ba", "2a", 0, 0, 0], ["S", "2c", 0, 0.5, 0.2069], ["S", "4e", 0.1797, 0.6797, 0.4775]], "relaxed_in": "r²SCAN+rVV10", "starting_structure": "a calculated one from the Materials Project"}, "ground_state": {"method": "r²SCAN+rVV10", "program": "our DFT code", "energy_above_hull_meV_per_atom": 0, "magnetic_order": "none"}, "notes_on_the_results": {"notes": ["Aligned by the mean electrostatic potential, HSE06's valence-band top lies 0.44 eV below r²SCAN+rVV10's, and its conduction-band bottom 0.30 eV above r²SCAN+rVV10's, whose gap is 1.73 eV with the supercell's settings. Unless it is said below, a deep level stays put while those edges move, so its depth changes by that edge's shift.", "At a charge of 0 the hole has a wide orbital made of the band's own states, so that hole's energy is counted from the valence-band top, and moves with it from r²SCAN to HSE06. It isn't clear whether one of its orbitals shifts with a band edge from r²SCAN to HSE06, which leaves its acceptor level (between 0.20 and 0.55 eV above the valence-band top) and its level (−1/−2) unsettled.", "At a charge of 0, with two unpaired electrons, its 12 nearest S (at first 3.21 to 3.54 Å away) move by under 0.05 Å on average. At a charge of −1, with one unpaired electron, its 12 nearest S (at first 3.21 to 3.54 Å away) move by under 0.05 Å on average. At a charge of −2, its 12 nearest S (at first 3.21 to 3.54 Å away) move by under 0.05 Å on average.", "At a charge of −1 the defect can capture an electron from the conduction-band bottom, which frees 1.58 eV. Its luminescence isn't settled, since its level (−1/−2) turns on whether one of its orbitals moves with a band edge, which is in doubt, so these numbers are only for information. The atoms then move, by 0.9 amu^½ Å in mass-weighted distance, and give 0.18 eV to phonons, so the emission peaks at 1.40 eV. Of that relaxation, 0.13 eV is the correction for the cell's size, mostly for the ions' polarisation beyond it. The motion and its forces are only those within the cell. They relax too little within the cell for the phonons' energy to be told from noise, but by a classical estimate the band is 0.23 eV wide at half its height at 300 K. As it came, that energy is 35 meV, for a Huang–Rhys factor of 5.1, which is only for information. The two states' parabolas cross 2.7 eV up, which is the classical barrier to capture without light. Any error in HSE06's gap passes into these energies.", "These numbers aren't settled, and are only for information. With the Fermi level at the valence-band top, the formation energy came out at 2.29 eV at a charge of −1. Counted from the valence-band top, the runs put the level (0/−1) at 0.20 eV and the level (−1/−2) at 0.89 eV.", "With the Fermi level less than 0.88 eV below the conduction-band bottom its energy is below zero, so it would form until it had pushed the Fermi level back.", "Each charge's spin was chosen at a k-point that splits degenerate levels, and in PBEsol unless another came close there, so a higher one may be the true one. HSE06 often makes so wide a gap too narrow, by a few tenths of an eV or, in the widest, by over 2 eV, so levels may lie further from one edge or both than is given, and one just inside the true gap may be missed. The edges' error also passes into the formation energies of charged states, and of those with a shallow or localised carrier.", "The remaining notes are on the crystal's structure and ground state.", "Learned potentials relaxed some other structures of this formula and put them higher, and DFT didn't calculate them, so one may still be lower."]}, "run_times": {"this_property": ["Our DFT code, r²SCAN single point, 2 runs (8 atoms): 5 s (48 k-points) and 9 s (192 k-points) on 4 vCPUs (AMD EPYC).", "Our DFT code, r²SCAN single point with band energies, 4 runs (8 atoms): from 6 s (48 k-points, bands at 5 k-points) to 11 s (48 k-points, bands at 54 k-points) on 4 vCPUs (AMD EPYC), summing to 32 s.", "Our DFT code, HSE06 single point with band energies (8 atoms, 54 k-points, bands at 1 k-point): 25 s on 16 vCPUs (AMD EPYC).", "Our DFT code, r²SCAN DFPT Γ-point phonons, permittivity and Born charges with their ground state (8 atoms, 72 k-points, further k-points of its own for the field's response): 16 s on 16 vCPUs (AMD EPYC).", "pydefect, finite-size charge corrections, 13 runs: 2 to 3 s each on 4 vCPUs, summing to 28 s.", "Its runs, timed or not, include those on the perfect crystal, and any on an element, but not those behind its hull of competing phases."]}}